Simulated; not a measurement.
{"formula": "BaSr2Cr2O8", "space_group": "C2", "property": "electronic permittivity and Born charges", "method": {"name": "HSE06 perturbation theory, with the ions held, on the structure from r²SCAN+U (U = 1 eV on Cr), in its magnetic order", "program": "dft", "known_error": "In our tests of HSE06 on 15 magnetic insulators, beside four in which it gave no value or didn't finish, the electronic permittivity was typically 6% from the measured one, and no crystal's mean error was much over 10%, except in two compounds of Eu, whose values were 20 and 51% too high."}, "notes": ["The indices and the reflectance, at normal incidence, hold well below the gap and above the vibrations, and the polarisability is by Clausius and Mossotti's relation. A single permittivity is a mean over directions, and the single index and the reflectance follow from the mean electronic permittivity. The principal indices are listed lowest first, and the birefringence is their spread.", "Tensors have x along a and y in the plane of a and b, and a Born tensor is that of the atom at its site's listed position, with a row for each direction of the field. An element's sites are numbered in the structure's order.", "The remaining notes are on the crystal's structure and ground state.", "r²SCAN+U can choose the wrong magnetic order, or give one to a crystal that really has none.", "With a U, an order of the d orbitals can distort a crystal far more than it really does."], "caution": "Some of these results are doubtful; see the notes after them.", "structure": {"cell": {"a": 9.695, "b": 5.607, "c": 7.567, "beta": 115.17}, "sites": [["Ba", "2a", 0, 0, 0], ["Sr", "4c", 0.2042, 0.0135, 0.6134], ["Cr", "4c", 0.0916, 0.511, 0.7741], ["O", "4c", 0.0181, 0.2647, 0.3136], ["O", "4c", 0.0205, 0.7559, 0.3153], ["O", "4c", 0.1734, 0.5322, 0.0204], ["O", "4c", 0.2258, 0.5072, 0.6852]], "relaxed_in": "r²SCAN+U (U = 1 eV on Cr)", "starting_structure": "a calculated one, made by putting other elements into a structure from the Materials Project or the Crystallography Open Database and relaxing it with the learned potential PET-OMat"}, "values": {"electronic_permittivity": 3.72, "refractive_index": 1.93, "principal_refractive_indices": [1.923, 1.928, 1.937], "birefringence": 0.014, "reflectance_below_the_gap": 0.101, "electronic_polarisability_Å3_per_formula_unit": 21.1, "electronic_permittivity_tensor": [[3.72, 0, 0.01], [0, 3.7, 0], [0.01, 0, 3.75]], "born_charges_e": [{"site": "Ba", "mean": 2.74, "tensor": [[2.94, 0, 0], [0, 2.91, 0], [-0.01, 0, 2.37]]}, {"site": "Sr", "mean": 2.91, "tensor": [[2.7, -0.02, 0], [-0.02, 2.71, 0.04], [0, 0.08, 3.33]]}, {"site": "Cr", "mean": 3.59, "tensor": [[3.69, 0.41, 0.06], [0.41, 3.39, -0.31], [0.08, -0.4, 3.7]]}, {"site": "O1", "mean": -2.0, "tensor": [[-1.75, 1.03, -0.28], [0.87, -2.69, 0.43], [-0.31, 0.34, -1.58]]}, {"site": "O2", "mean": -1.96, "tensor": [[-1.67, -0.71, -0.24], [-0.72, -2.55, -0.57], [-0.32, -0.65, -1.67]]}, {"site": "O3", "mean": -1.89, "tensor": [[-1.25, -0.06, -0.02], [-0.07, -1.08, 0.04], [0, -0.04, -3.35]]}, {"site": "O4", "mean": -2.01, "tensor": [[-3.2, -0.03, 0.47], [-0.17, -1.23, 0.09], [0.55, 0.15, -1.61]]}]}, "ground_state": {"method": "r²SCAN+U", "program": "dft", "energy_above_hull_meV_per_atom": 1, "magnetic_order": "ferromagnetic", "kind_of_order_is_decided_in_this_method": false}, "notes_on_the_results": {"notes": ["Where the gap without exact exchange is narrow or closed, as it is here, HSE06's electronic permittivity can be far off.", "The structure's stability wasn't tested in HSE06. In r²SCAN+U a vibration at Γ is imaginary, at 75i cm⁻¹.", "The remaining notes are on the crystal's structure and ground state.", "The crystal's relaxation began in space group R-3m with 13 atoms in the primitive cell, and didn't keep that symmetry.", "The magnetic order is undecided, since the lowest states are too close to rank with confidence.", "The gap depends on the order: in r²SCAN+U and on the same k-points, another state, with opposed spins and no net moment, has a gap that is 0.12 eV wider.", "In our tests on oxides of tetravalent or pentavalent Cr, so narrow a gap in r²SCAN with a U was typically a quarter of HSE06's. So it may be several times too narrow, though the only one that we could set against measurement was too wide."]}, "run_times": {"this_property": ["HSE06 single point (13 atoms, 48 k-points, spin-polarised): 3.5 min on 16 vCPUs (AMD EPYC).", "HSE06 DFPT permittivity and Born charges with their ground state (13 atoms, 48 k-points, further k-points of its own for the field's response, spin-polarised): 4.6 min on 32 vCPUs (AMD EPYC).", "Together these used 3.4 vCPU-hours."]}}